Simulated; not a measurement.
{"formula": "AgAu2F8", "space_group": "P2_1/c", "property": "relaxed structure and formation energy", "method": {"name": "r²SCAN", "program": "our DFT code", "known_error": "On oxides and halides in our tests, it missed measured formation enthalpies by 0.07 eV per atom and volumes by 1% on average. Its competing phases and elements may have used one too. Put on one zero, their energies agreed within 0.13 meV per atom in nine of ten, but about one magnetic run in fifty ended in another state."}, "notes": ["A learned potential took the relaxation's first steps, and DFT finished it. No distortion of lower symmetry was looked for, except any that an order of spins or orbitals brings, so the crystal may be unstable against one.", "The values with spin–orbit coupling rest on a further run, with no atom moved and the spins started along c. All the others leave it out. In our tests on six compounds, our DFT code and VASP differed by 0.01 eV per atom on average in the coupling's effect on the formation energy.", "The hull is built from a list of measured and predicted phases of these elements, in the same method. Most of those were relaxed by a learned potential and then loosely by DFT, which in a few left the potential's cell as it was.", "In our tests the cohesive energies of 22 transition metals missed by 0.4 eV per atom on average, and a compound carries its elements' errors in proportion.", "A label such as F1 counts that element's sites, in the structure's order.", "The formation energy is relative to fcc Ag, fcc Au and F₂ molecules.", "Our list of phases has no other structure of this formula, so none was compared.", "r²SCAN can choose the wrong magnetic order, or give one to a crystal that really has none."], "caution": "Some of these results are doubtful; see the notes after them.", "structure": {"cell": {"a": 5.247, "b": 10.976, "c": 7.233, "beta": 130.39}, "sites": [["Ag", "2a", 0, 0, 0], ["Au", "4e", 0.2474, 0.179, 0.5286], ["F", "4e", 0.0536, 0.7235, 0.7558], ["F", "4e", 0.0964, 0.0277, 0.3425], ["F", "4e", 0.4029, 0.172, 0.212], ["F", "4e", 0.4624, 0.585, 0.6698]], "relaxed_in": "r²SCAN", "before_relaxation": {"source": "a measured one from the Crystallography Open Database", "space_group": "P2_1/c", "cell": {"a": 5.229, "b": 11.008, "c": 7.268, "beta": 130.88}, "sites": [["Ag", "2a", 0, 0, 0], ["Au", "4e", 0.2453, 0.1799, 0.5198], ["F", "4e", 0.056, 0.7241, 0.766], ["F", "4e", 0.093, 0.031, 0.334], ["F", "4e", 0.401, 0.1735, 0.202], ["F", "4e", 0.461, 0.5862, 0.68]]}}, "values": {"formation_energy_eV_per_atom": -1.242, "energy_above_hull_meV_per_atom": 0, "cohesive_energy_eV_per_atom": 2.76, "band_gap_eV": 0.64, "gap_is_direct": false, "least_direct_gap_eV": 0.65, "density_g_per_cm3": 6.84, "volume_Å3_per_atom": 14.42, "magnetic_order": "ferromagnetic", "kind_of_order_is_decided_in_this_method": false, "net_moment_μB_per_formula_unit": 1.0, "formation_energy_with_spin_orbit_eV_per_atom": -1.265, "band_gap_with_spin_orbit_eV": 0.59, "dimensions_of_bonding": 3, "is_polar": false, "nearest_neighbours_Å": {"Au–F": 1.91, "Ag–F": 2.1}, "neighbours": {"Ag": "6 F (2 at 2.10, 2 at 2.20 and 2 at 2.49 Å) [AgF₆ octahedron, uneven bonds, angles 74 to 106°; 2 more F at 2.97 Å]", "Au": "4 F at 1.91 to 1.96 Å [AuF₄ square]", "F1": "1 Au at 1.91 Å", "F2": "1 Au at 1.95 Å and 1 Ag at 2.20 Å (Au–F–Ag 126°)", "F3": "1 Au at 1.92 Å and 1 Ag at 2.49 Å (Au–F–Ag 114°)", "F4": "1 Au at 1.96 Å and 1 Ag at 2.10 Å (Au–F–Ag 131°)"}, "shortest_distances_of_other_pairs_Å": {"Ag–Au": 3.69, "Au–Au": 3.94}, "lowest_mixture_of_other_formulas": [{"formula": "AgAuF5", "space_group": "P-1", "share_of_atoms": 0.636, "formation_energy_eV_per_atom": -1.262, "structure_is_by_analogy": true}, {"formula": "AuF3", "space_group": "P6_122", "share_of_atoms": 0.364, "formation_energy_eV_per_atom": -1.152, "structure_is_from": "the Materials Project"}], "energy_above_that_mixture_meV_per_atom": -20}, "measured": ["Measured at an unlisted temperature: a = 5.229 Å, b = 11.008 Å, c = 7.268 Å and β = 130.88° (Fischer and Müller, Zeitschrift für anorganische und allgemeine Chemie, 1997; COD 1509209). The relaxed volume is 0.3% larger. In the measured cell, the relaxed fractional coordinates put every atom within 0.08 Å of its measured place.", "Measured: volume 14.38 Å³/atom (diffraction)."], "notes_on_the_results": {"notes": ["The lowest orders that were compared lie within 1 meV per magnetic atom of each other, so in this method the crystal would order only below about 10 K, if at all, unless other pairs of spins couple more strongly.", "Through its 6 F, Ag shares corners with 6 Au. Through its 4 F, Au shares corners with 3 Ag.", "The magnetic order is undecided, since the lowest states are too close to rank with confidence.", "The gap depends on the order: in r²SCAN and on the same k-points, another state, with opposed spins and no net moment, has a gap that is 0.09 eV wider.", "The band gap is indirect, from the zone-boundary point k = (0.5, 0, 0) to a point near k = (0.33, 0, 0). At their nearest, the two edges' k-points lie 0.26 Å⁻¹ apart. Both edges of the gap belong to the minority spin. The least direct gap within one spin lies at the zone-boundary point k = (0.5, 0, 0). Here k is in the reciprocal axes of the conventional cell.", "Without a U, the gap in r²SCAN of a compound with moments on an open d shell can be several times too narrow."]}, "run_times": {"relaxation_and_ground_state": ["The learned potential PET-MAD, first guess at the structure, which DFT may not use (22 atoms): 12 s on 4 vCPUs (AMD EPYC).", "Our DFT code, r²SCAN single point, 2 runs (22 atoms): 15 s (64 k-points, light settings) and 19 s (32 k-points, spin-polarised) on 4 vCPUs (AMD EPYC).", "Our DFT code, r²SCAN single point, 9 runs (spin-polarised): from 11 s (22 atoms, 64 k-points, light settings) to 46 s (44 atoms, 32 k-points, light settings) on 16 vCPUs (AMD EPYC), summing to 4.0 min.", "Our DFT code, r²SCAN relaxation, 5 runs (spin-polarised): from 22 s (22 atoms, 128 k-points, 2 steps) to 1.9 min (44 atoms, 64 k-points, 2 steps) on 16 vCPUs (AMD EPYC), summing to 3.8 min.", "Our DFT code, r²SCAN single point with band energies, 3 runs (22 atoms, spin-polarised): from 18 s (48 k-points, bands at 22 k-points) to 45 s (128 k-points, bands at 149 k-points) on 16 vCPUs (AMD EPYC), summing to 90 s.", "Our DFT code, r²SCAN+SOC single point with band energies (22 atoms, 48 k-points, bands at 22 k-points): 2.6 min on 16 vCPUs (Intel Xeon).", "Together these used 3.2 vCPU-hours."]}}